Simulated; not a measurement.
{"formula": "BiMg2MnO6", "space_group": "R3", "property": "band gap and magnetic moments under pressure", "method": {"name": "r²SCAN+U (U = 1.7 eV on Mn), from cells of slightly less and more volume with the shape and atoms relaxed, at 0 K", "program": "dft", "known_error": "In our tests of r²SCAN on nine mostly stiff crystals without moments, the gap's dE/d ln V was on average 1.0 eV from the measured one and its dE/dP 7 meV per GPa, though a soft crystal's error per GPa can be many times that, and those tests say nothing of a magnet's slopes."}, "notes": ["The slopes leave out spin–orbit coupling, which can change them.", "The remaining notes are on the crystal's structure and ground state.", "In our tests on oxides, the gap in r²SCAN with a U missed measured ones by 0.5 eV on average, and was about as often too wide as too narrow.", "r²SCAN+U can choose the wrong magnetic order, or give one to a crystal that really has none."], "caution": "Some of these results are doubtful; see the notes after them.", "structure": {"cell": {"a": 5.222, "c": 14.027}, "sites": [["Bi", "3a", 0, 0, 0], ["Mg", "3a", 0, 0, 0.21], ["Mg", "3a", 0, 0, 0.7215], ["Mn", "3a", 0, 0, 0.515], ["O", "9b", -0.0018, 0.6427, 0.7835], ["O", "9b", 0.0681, 0.3748, 0.2736]], "relaxed_in": "r²SCAN+U (U = 1.7 eV on Mn)", "starting_structure": "a calculated one from the Alexandria database"}, "values": {"gap_slope_with_pressure_meV_per_GPa": -2.3, "gap_slope_with_log_volume_eV": 0.35, "least_direct_gap_slope_with_log_volume_eV": -3.68, "log_moment_slope_with_log_volume": 0.71, "hydrostatic_bulk_modulus_GPa": 152}, "ground_state": {"method": "r²SCAN+U", "program": "dft", "energy_above_hull_meV_per_atom": 110, "band_gap_eV": 0.09, "band_gap_with_spin_orbit_eV": 0.09, "magnetic_order": "ferromagnetic"}, "notes_on_the_results": {"notes": ["With 1% less and more volume (steps of 0.01 in ln V), and the shape and atoms relaxed, in the same magnetic order, the pressure changes by +1.55 and −1.49 GPa, which is a bulk modulus of 152 GPa. Each 1% of volume changes a by 0.29% and c by 0.41%.", "The r²SCAN+U gap changes by −4 meV when squeezed and by +4 meV when stretched, so dE/d ln V is 0.35 eV and dE/dP is −2.3 meV per GPa.", "The least direct gap changes by +36 meV when squeezed and by −37 meV when stretched, so its dE/d ln V is −3.68 eV and its dE/dP is 24.2 meV per GPa.", "The integral of the spin density's size, which is 0.41 μB per atom, changes by −0.70% when squeezed and by +0.72% when stretched, so d ln m/d ln V is 0.71. The net moment doesn't change.", "A slope of under 1 eV in the volume is within the method's error, so even its sign is unsure."]}, "run_times": {"this_property": ["r²SCAN+U relaxation in a fixed cell, 5 runs (10 atoms, 800 k-points, spin-polarised): from 22 s (1 step) to 48 s (5 steps) on 16 vCPUs (AMD EPYC), summing to 2.6 min.", "r²SCAN+U single point with band energies, 3 runs (10 atoms, 800 k-points, bands at 352 k-points, spin-polarised): 34 to 37 s each on 16 vCPUs (AMD EPYC), summing to 1.8 min.", "Together these used 71 vCPU-minutes."]}}